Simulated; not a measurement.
{"formula": "FrCuCl3", "space_group": "C2/c", "property": "relaxed structure and formation energy", "method": {"name": "r²SCAN+rVV10", "program": "dft", "known_error": "On compounds with a large volume per atom in our tests, it missed measured formation enthalpies by 0.06 eV per atom and volumes by 1.7% on average."}, "notes": ["The values with spin–orbit coupling rest on a further run, with no atom moved and the spins started along c. All the others leave it out.", "The hull is built from a list of measured and predicted phases of these elements, in the same method. Most of those were relaxed by a learned potential and then loosely by DFT, which in a few left the potential's cell as it was.", "A label such as Cl1 counts that element's sites, in the structure's order.", "The formation energy is relative to bcc Fr (a calculated form, as the solid has never been made), fcc Cu and Cl₂ molecules.", "Nearly all the compounds of Fr from which the hull is built are copies of like elements' compounds, so a missing competing phase is likelier than usual.", "r²SCAN binds monovalent Cu in halides too weakly against divalent Cu and the metal, by 0.3 to 0.5 eV for each Cu atom in our tests against measurement. So it makes the real CuCl, CuBr and CuI unstable, and halides with less Cu too stable.", "Francium has no stable isotope, so this crystal is radioactive.", "Its gap is called direct or indirect in the zone of the magnetic cell, which is twice as large as the crystal's primitive cell and folds its bands.", "Without a U, the gap in r²SCAN+rVV10 of a compound with moments on an open d shell can be several times too narrow.", "r²SCAN+rVV10 can choose the wrong magnetic order, or give one to a crystal that really has none."], "values": {"formation_energy_eV_per_atom": -1.45, "energy_above_hull_meV_per_atom": 0, "band_gap_eV": 0.88, "gap_is_direct": false, "least_direct_gap_eV": 0.93, "density_g_per_cm3": 4.79, "volume_Å3_per_atom": 27.24, "magnetic_order": "antiferromagnetic", "kind_of_order_is_decided_in_this_method": true, "net_moment_μB_per_formula_unit": 0.0, "formation_energy_with_spin_orbit_eV_per_atom": -1.45, "band_gap_with_spin_orbit_eV": 0.87, "dimensions_of_bonding": 3, "is_polar": false, "nearest_neighbours_Å": {"Cu–Cl": 2.3, "Fr–Cl": 3.59}, "neighbours": {"Fr": "12 Cl at 3.59 to 3.85 Å [FrCl₁₂ anticuboctahedron]", "Cu": "6 Cl (2 at 2.30, 2 at 2.35 and 2 at 2.73 Å) [CuCl₆ octahedron, uneven bonds, angles 81 to 99°]", "Cl1": "2 Cu at 2.35 Å (81° apart) and 4 Fr (2 at 3.65 and 2 at 3.85 Å)", "Cl2": "2 Cu at 2.30 and 2.73 Å (74° apart) and 4 Fr at 3.59 to 3.77 Å"}, "shortest_distances_of_other_pairs_Å": {"Cu–Cu": 3.04}, "lowest_mixture_of_other_formulas": [{"formula": "Fr2CuCl4", "space_group": "Cmce", "share_of_atoms": 0.7, "formation_energy_eV_per_atom": -1.689, "structure_is_by_analogy": true}, {"formula": "CuCl2", "space_group": "C2/m", "share_of_atoms": 0.3, "formation_energy_eV_per_atom": -0.804, "structure_is_from": "the Materials Project"}], "energy_above_that_mixture_meV_per_atom": -27}, "structure": {"cell": {"a": 7.29, "b": 12.346, "c": 6.074, "beta": 94.83}, "sites": [["Fr", "4e", 0, 0.3367, 0.25], ["Cu", "4a", 0, 0, 0], ["Cl", "4e", 0, 0.855, 0.25], ["Cl", "8f", 0.2352, 0.0818, 0.2153]], "relaxed_in": "r²SCAN+rVV10", "before_relaxation": {"source": "a guess, made by putting other elements into another crystal's structure, with its cell estimated from like compounds, by learned potentials and a fit to DFT's volumes", "space_group": "C2/c", "cell": {"a": 7.268, "b": 12.25, "c": 6.339, "beta": 92.06}, "sites": [["Fr", "4e", 0, 0.3364, 0.25], ["Cu", "4a", 0, 0, 0], ["Cl", "4e", 0, 0.8546, 0.25], ["Cl", "8f", 0.2377, 0.0829, 0.191]]}}, "notes_on_the_results": {"notes": ["DFT reaches this structure both by itself and after a learned potential has taken the relaxation's first steps. No distortion of lower symmetry was looked for, except any that an order of spins or orbitals brings, so the crystal may be unstable against one.", "Through its 6 Cl, Cu shares faces with 2 Cu. That count leaves out Fr.", "Another structure of this formula, one built by analogy with a form of CsCuCl₃, in space group P6_122, lies 2 meV per atom below the crystal, which counts as a tie, and has nearly the same volume.", "The relaxed crystal is itself among the listed phases, one built by analogy with a form of CsCuCl₃."]}, "run_times": {"relaxation_and_ground_state": ["The learned potential PET-MAD, first guess at the structure, which DFT may not use (10 atoms): 12 s on 4 vCPUs (AMD EPYC).", "r²SCAN+rVV10 single point, 6 runs (10 atoms): from 27 s (48 k-points, light settings) to 86 s (32 k-points, spin-polarised) on 4 vCPUs (Intel Xeon), summing to 5.4 min.", "r²SCAN+rVV10 single point, 14 runs (spin-polarised): from 14 s (10 atoms, 48 k-points, light settings) to 57 s (40 atoms, 12 k-points, light settings) on 16 vCPUs, summing to 7.5 min.", "r²SCAN+rVV10 relaxation, 2 runs (10 atoms, spin-polarised, 6 steps): 45 s (80 k-points) and 66 s (32 k-points) on 16 vCPUs.", "r²SCAN+rVV10 single point with band energies, 3 runs (20 atoms, spin-polarised): from 22 s (24 k-points, bands at 12 k-points) to 2.4 min (72 k-points, bands at 111 k-points) on 16 vCPUs, summing to 3.9 min.", "r²SCAN+rVV10+SOC single point with band energies (20 atoms, 24 k-points, bands at 12 k-points): 5.3 min on 16 vCPUs (Intel Xeon).", "Together these used 5.3 vCPU-hours."]}}